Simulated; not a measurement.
{"step": "MoF4* → MoF3* + F*", "face": "Mo₃Si(110)", "about": "Part of a network of reactions for the thermal atomic layer deposition of Mo3Si on itself. The slab was cut from the crystal at rev-vdW-DF2's lattice (a = 4.891 Å), and is 6.7 Å thick, with its lowest 44% of atoms held and Si outermost. In rev-vdW-DF2 it had the lowest surface energy of 15 endings of 5 low-index faces that aren't polar, each in its smallest cell, at chemical potentials midway between those of the film's equilibria with its two neighbouring solids. In rev-vdW-DF2's tests of this slab with Cl, CO and an adatom, a finer k-mesh than the energies' moved an energy of adsorption by up to 0.008 eV (0.5%), a wider cell (where the site was the same) by 0.005 eV (0.3%), and more held layers by 0.05 eV (3.1%), where the percentages are of those energies' mean size.", "method": "Plane-wave PAW DFT in our DFT code. rev-vdW-DF2 made the structures and vibrations, from starts that learned potentials proposed, and r²SCAN+rVV10, optB88-vdW and RPBE are single points on those structures. optB88-vdW is close kin to rev-vdW-DF2, so their agreement shows little, and RPBE has no dispersion, so it binds large fragments too weakly. A star marks what is adsorbed. Each fragment is alone in its cell on a clean face, where a film that grows is crowded and rough. Energies are electronic, with no zero-point energy unless they say so. The slab is Mo48Si24, with its lowest 32 atoms held, in a cell of 1.35 nm² by 22.5 Å, with a dipole correction. Its k-mesh is 2×2 shifted for structures and 3×3 shifted for energies, which are extrapolated from a Gaussian smearing of 0.2 eV. Each energy had a search for lower electronic states. rev-vdW-DF2's also tested for a magnet, and the other methods have spin only where it found one. Wavenumbers are with the slab held still, so by the reduced mass the stretch of a bond to one of its atoms is too low, by up to about half where that atom is much the lighter. Reactants and products are each at their lowest found, and apart, from runs that aren't among those timed here. Atoms count as bonded within 1.22 times the sum of their covalent radii plus 0.1 Å, and hollows of different stacking aren't told apart.", "search": "The learned potential PET-MAD began 18 scans and 40 guesses with the bonds half made, and refined the lowest, which it also tried at 24 other places. Another learned potential climbed from 32 copies of the lowest tops. A second search began from a low pose of MoF4* that DFT had relaxed, and DFT also tried pulling that apart. DFT tried 5 of the lowest paths, and a lower one may exist. Moves between sites and conformers are taken to be faster than the step. One calculator jumped between all these structures, which is the likely cause of any warning on its trajectory's energy.", "known_errors": ["Against 15 barriers of small molecules on Ru, Rh, Ir and NiAl, derived from measurements (three are those of functionals that match molecular beams, one of them RPBE), the mean absolute error was 0.41 eV (46% of the mean size) in rev-vdW-DF2, 0.50 (55%) in r²SCAN+rVV10, 0.35 (39%) in optB88-vdW and 0.16 (18%) in RPBE. On average rev-vdW-DF2 put the 7 from the gas 0.56 eV (77%) too low, the 5 splittings on the surface 0.29 eV (31%) too low and the 3 recombinations 0.28 eV (22%) too high. In rev-vdW-DF2, 29 differences between them of over 0.2 eV (0.87 on average) were 58% off, and 86% had the right sign. So rev-vdW-DF2 missed our pass mark (0.2 eV and 25%, with differences under 50% off and 85% right in sign). RPBE met it. Trends between faces are barely tested. No measured case had a halogen, a precursor or a large ligand, or was on Mo or a silicide.", "In all 26 whole reactions that were checked against tabulated enthalpies (of metal halides, carbonyls and RuO₄), all four methods put the way from the gaseous precursor to the film too far uphill, by a mean 1.6 to 1.9 eV a molecule (47% to 57% of the mean size). Their spread doesn't show this error, and how it's shared among the steps is unknown.", "A random 162 steps were searched again on PET-MAD alone, about three times as hard and from another seed. In rev-vdW-DF2 its top was over 0.1 eV lower (about 14% of a typical barrier) in 24, and that much higher in 11. Only 10 of the lower ones were converged saddles that lead to the products, and those were at most 0.5 eV lower.", "As a test of the program alone, VASP made r²SCAN+rVV10 single points on the same structures for 1099 steps of smaller fragments without spin. Its barriers differed from our DFT code's by a mean 0.004 eV (0.6% of their mean size), and by at most 0.03."], "outcome": "The top is a saddle that was converged on DFT's forces, with a negative curvature along its mode. DFT relaxations from its two sides gave the structures before and after it. Those could stop at 0.05 eV/Å, so either may be a shelf and no true minimum. The Mo–F distance is already 2.64 Å in the minimum before this saddle, as such a bond is stretched in the reactant too.", "top_above_the_reactants_eV": {"rev-vdW-DF2": 0.13, "r²SCAN+rVV10": 0.14, "optB88-vdW": 0.13, "RPBE": 0.16, "range": "0.03 eV, 21% of their mean size (0.01 eV without RPBE)"}, "reaction_energy_eV": {"rev-vdW-DF2": -0.45, "r²SCAN+rVV10": -0.43, "optB88-vdW": -0.45, "RPBE": -0.55, "range": "0.12 eV, 26% of their mean size (0.02 eV without RPBE)", "signs": "agree"}, "rates": {"about": "By transition-state theory, at kT/h over the highest in free energy of the top and the two sides, with no tunnelling, diffusion or count of equivalent paths. Where two fragments meet, a constant is per site, and is to be multiplied by both coverages. The adsorbate's atoms vibrate harmonically on a rigid slab, with imaginary modes and those under 50 cm⁻¹ raised to that, which understates the entropy of what is loosely bound.", "°C": [200, 300, 400], "forward": {"rev-vdW-DF2_zero_point_change_to_the_top_eV": -0.01, "rev-vdW-DF2_prefactor_over_the_top_at_300_°C_per_s": "3.0e+12", "log10_rate_constant_per_s": {"rev-vdW-DF2": [11.2, 11.5, 11.6], "r²SCAN+rVV10": [11.1, 11.3, 11.5], "optB88-vdW": [11.2, 11.4, 11.6], "RPBE": [10.8, 11.1, 11.3], "range": [0.4, 0.4, 0.3], "range_without_RPBE": [0.1, 0.2, 0.1]}}, "backward": {"rev-vdW-DF2_zero_point_change_to_the_top_eV": -0.01, "rev-vdW-DF2_prefactor_over_the_top_at_300_°C_per_s": "1.9e+12", "log10_rate_constant_per_s": {"rev-vdW-DF2": [6.2, 7.3, 8.0], "r²SCAN+rVV10": [6.3, 7.3, 8.1], "optB88-vdW": [6.1, 7.2, 8.0], "RPBE": [4.8, 6.1, 7.0], "range": [1.5, 1.2, 1.1], "range_without_RPBE": [0.2, 0.1, 0.1]}}}, "in_rev-vdW-DF2": {"apart": {"MoF4*": "Mo to 3 Mo and 3 Si; F to 1 Si (×3)", "MoF3*": "Mo to 3 Mo and 3 Si; F to 1 Si (×2)", "F*": "F to 1 Si"}, "along_the_path": {"before": {"eV_against_the_top_on_the_structures_mesh": -0.12, "parting_Mo1–F2_Å": 2.64, "bonded": "Mo to 3 Mo and 3 Si; F to 1 Si (×3)"}, "top": {"eV_against_the_top_on_the_structures_mesh": 0.0, "parting_Mo1–F2_Å": 3.04, "bonded": "Mo to 3 Mo and 3 Si; F to 1 Si (×3)"}, "after": {"eV_against_the_top_on_the_structures_mesh": -0.02, "parting_Mo1–F2_Å": 3.15, "bonded": "Mo to 3 Mo and 3 Si; F to 1 Mo and 1 Si; F to 1 Si (×2)"}}, "at_the_top": {"bonds_to_the_slab_Å": {"Mo1–Mo(s)": [2.35, 3.03, 3.04], "Mo1–Si(s)": [2.65, 2.87, 2.88], "F2–Si(s)": [1.7], "F3–Si(s)": [1.73], "F4–Si(s)": [1.73]}, "own_bonds_Å": {"Mo1–F3": 2.23, "Mo1–F4": 2.23, "Mo1–F5": 1.89}, "bader_charge_e": -2.07, "bader_charges_e": {"Mo1": 1.08, "F2": -0.87, "F3": -0.83, "F4": -0.84, "F5": -0.6}, "work_function_eV": {"clean": 4.7, "with_it": 5.43}, "d_band_centre_of_the_bonded_atoms_when_clean_eV": -0.36, "largest_move_of_a_slab_atom_Å": 0.19, "wavenumbers_cm-1": "63i 69 108 125 133 139 173 203 222 268 285 468 475 495 612", "structure_Å": "Mo1 0.00 0.00 1.11; F2 0.91 2.87 1.52; F3 -1.90 1.07 1.60; F4 1.65 -1.42 1.60; F5 -0.22 -0.30 2.96; Mo(s) -0.55 1.38 -1.53; Mo(s) 1.46 -0.07 -1.55; Mo(s) -0.96 -1.36 -0.55; Si(s) 1.41 2.01 0.14; Si(s) 1.47 -2.24 0.08; Si(s) -2.61 0.67 0.08"}}, "doubts": ["Some of these results are doubtful; see the notes after them."], "notes_on_the_results": {"doubts": ["MoF4* is 0.25 eV higher in rev-vdW-DF2 in the lowest pose found with no bond past the usual limit."]}, "run_times": ["a search for a fragment's poses with the learned potential PET-MAD (77 atoms): 625 s on 16 vCPUs (AMD EPYC).", "a search for a step's saddles with the learned potential PET-MAD, 2 runs (77 atoms): 1,209 to 1,446 s each on 16 vCPUs (AMD EPYC).", "rev-vdW-DF2 search for a saddle and its ends in our DFT code, with the learned potential PET-MAD choosing the steps, 4 runs (77 atoms): 211 to 3,125 s each on 16 vCPUs (AMD EPYC, Intel Xeon).", "rev-vdW-DF2 relaxation of a slab in our DFT code (72 atoms): 31 s on 16 vCPUs (AMD EPYC).", "rev-vdW-DF2 single point on a slab in our DFT code, with a search for lower electronic states, 3 runs (72 to 77 atoms): 19 to 361 s each on 16 vCPUs (AMD EPYC, Intel Xeon).", "r²SCAN+rVV10 single point on a slab in our DFT code, with a search for lower electronic states, 2 runs (72 to 77 atoms): 95 to 563 s each on 16 vCPUs (AMD EPYC, Intel Xeon).", "optB88-vdW single point on a slab in our DFT code, with a search for lower electronic states, 2 runs (72 to 77 atoms): 30 to 117 s each on 16 vCPUs (AMD EPYC, Intel Xeon).", "RPBE single point on a slab in our DFT code, with a search for lower electronic states, 2 runs (72 to 77 atoms): 39 to 54 s each on 16 vCPUs (AMD EPYC).", "searches for saddles and their ends with a learned potential, and not DFT (77 atoms): 29 s on one shared H100.", "rev-vdW-DF2 force constants of an adsorbate by finite differences in our DFT code (77 atoms): 676 s on 16 vCPUs (Intel Xeon)."]}